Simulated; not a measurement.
{"formula": "SrIr2PdGa4", "space_group": "R-3m", "property": "relaxed structure and formation energy", "method": {"name": "r²SCAN", "program": "our DFT code", "known_error": "On alloys and other crystals with few anions or none in our tests, it missed measured formation enthalpies by 0.05 eV per atom and volumes by 1.5% on average. Its competing phases and elements may have used any of our builds. Put on one zero, their energies agreed within 0.13 meV per atom in nine of ten, but about one magnetic run in fifty ended in another state."}, "notes": ["A learned potential took the relaxation's first steps, and DFT finished it. No distortion of lower symmetry was looked for, except any that an order of spins or orbitals brings, so the crystal may be unstable against one.", "The values with spin–orbit coupling rest on a further run, with no atom moved. All the others leave it out. In our tests on six compounds, our DFT code and VASP differed by 0.01 eV per atom on average in the coupling's effect on the formation energy.", "The hull is built from a list of measured and predicted phases of these elements, in the same method. Most of those were relaxed by a learned potential and then loosely by DFT, which in a few left the potential's cell as it was.", "In our tests the cohesive energies of 22 transition metals missed by 0.4 eV per atom on average, and a compound carries its elements' errors in proportion.", "The states at the Fermi level are averaged over about 0.1 eV.", "A label such as Ga1 counts that element's sites, in the structure's order.", "Our list of phases has no other structure of this formula, so none was compared."], "values": {"formation_energy_eV_per_atom": -0.555, "energy_above_hull_meV_per_atom": 95, "cohesive_energy_eV_per_atom": 4.49, "band_gap_eV": 0.0, "states_at_fermi_level_per_eV_per_atom": 0.37, "unenhanced_sommerfeld_coefficient_mJ_per_K2_per_mol_of_atoms": 0.87, "density_g_per_cm3": 9.84, "volume_Å3_per_atom": 18.09, "magnetic_order": "none", "formation_energy_with_spin_orbit_eV_per_atom": -0.545, "band_gap_with_spin_orbit_eV": 0.0, "states_at_fermi_level_with_spin_orbit_per_eV_per_atom": 0.41, "dimensions_of_bonding": 3, "is_polar": false, "nearest_neighbours_Å": {"Ir–Ga": 2.56, "Pd–Ga": 2.59, "Sr–Ga": 3.19}, "neighbours": {"Sr": "6 Ga at 3.19 Å", "Ir": "7 Ga (3 at 2.56, 3 at 2.61 and 1 at 2.67 Å) and 3 Pd at 2.99 Å", "Pd": "8 Ga (2 at 2.59 and 6 at 2.64 Å) and 6 Ir at 2.99 Å", "Ga1": "4 Ir (3 at 2.56 and 1 at 2.67 Å), 3 Pd at 2.64 Å and 3 Ga at 2.94 Å", "Ga2": "1 Pd at 2.59 Å, 3 Ir at 2.61 Å, 3 Ga at 2.94 Å and 3 Sr at 3.19 Å"}, "shortest_distances_of_other_pairs_Å": {"Sr–Ir": 3.81}, "lowest_mixture_of_other_formulas": [{"formula": "SrIr2Ga3", "space_group": "Cmcm", "share_of_atoms": 0.429, "formation_energy_eV_per_atom": -0.643, "structure_is_from": "OQMD"}, {"formula": "SrPd3Ga2", "space_group": "P6/mmm", "share_of_atoms": 0.25, "formation_energy_eV_per_atom": -0.812, "structure_is_from": "OQMD"}, {"formula": "Ir3Ga5", "space_group": "P-4n2", "share_of_atoms": 0.238, "formation_energy_eV_per_atom": -0.517, "structure_is_from": "the Materials Project"}, {"formula": "Sr2Ir3Ga9", "space_group": "C2/c", "share_of_atoms": 0.083, "formation_energy_eV_per_atom": -0.584, "structure_is_from": "Alexandria"}], "energy_above_that_mixture_meV_per_atom": 95}, "structure": {"cell": {"a": 4.253, "c": 27.714}, "sites": [["Sr", "3a", 0, 0, 0], ["Ir", "6c", 0, 0, 0.2281], ["Pd", "3b", 0, 0, 0.5], ["Ga", "6c", 0, 0, 0.1319], ["Ga", "6c", 0, 0, 0.4066]], "relaxed_in": "r²SCAN", "before_relaxation": {"source": "a calculated one from the Alexandria database", "space_group": "R-3m", "cell": {"a": 4.303, "c": 27.661}, "sites": [["Sr", "3a", 0, 0, 0], ["Ir", "6c", 0, 0, 0.2293], ["Pd", "3b", 0, 0, 0.5], ["Ga", "6c", 0, 0, 0.1313], ["Ga", "6c", 0, 0, 0.4053]]}}, "notes_on_the_results": {"notes": ["The formation energy is relative to fcc Sr (ferromagnetic in r²SCAN, unlike the real metal; the moments lower that metal by about 8 meV per Sr atom), fcc Ir, fcc Pd (ferromagnetic in r²SCAN, unlike the real metal; the moments lower that metal by about 10 meV per Pd atom) and α-Ga.", "No lower state came from starting with parallel or opposed spins."]}, "run_times": {"relaxation_and_ground_state": ["The learned potential PET-MAD, first guess at the structure, which DFT may not use (8 atoms): 9 s on 4 vCPUs (Intel Xeon).", "Our DFT code, r²SCAN single point, 9 runs: from 8 s (8 atoms, 256 k-points, spin-polarised, light settings) to 18 s (16 atoms, 128 k-points, spin-polarised, light settings) on 4 vCPUs (AMD EPYC), summing to 2.0 min.", "Our DFT code, r²SCAN single point, 2 runs (16 atoms, 128 k-points, spin-polarised, light settings): 14 to 16 s each on 16 vCPUs.", "Our DFT code, r²SCAN relaxation (8 atoms, 338 k-points, 5 steps): 9 s on 16 vCPUs (AMD EPYC).", "Our DFT code, r²SCAN single point with band energies (8 atoms, 392 k-points, bands at 180 k-points): 9 s on 16 vCPUs (Intel Xeon).", "Our DFT code, r²SCAN single point with density of states (8 atoms, 196 k-points, 1,568-point k-mesh for the density of states): 18 s on 4 vCPUs (AMD EPYC).", "Our DFT code, r²SCAN+SOC single point with density of states (8 atoms, 196 k-points, 1,568-point k-mesh for the density of states): 21 s on 16 vCPUs (AMD EPYC).", "Together these used 28 vCPU-minutes."]}}